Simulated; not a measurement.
{"formula": "Dy2CdTe4", "space_group": "Fd-3m", "property": "lattice thermal conductivity", "of": {"temperature_K": 600}, "method": {"name": "the phonons' Boltzmann equation with three-phonon, four-phonon and isotope scattering, and wave-like tunnelling between branches, on forces from r²SCAN+rVV10", "program": "Our DFT code, phono3py 4.13 and FourPhonon 1.3, with our own scripts for the force constants", "known_error": "In our tests near 300 K, some in PBEsol, crystals that were too anharmonic for this method or had imaginary modes came out at 0.3 to 4 times the measured value."}, "notes": ["The crystal is taken as perfectly ordered, and any mixing of its elements on one kind of site, as in a solid solution, would usually lower the conductivity, and greatly if their masses differ widely.", "Wavevectors q are in the reciprocal axes of the conventional cell.", "Our tests of these vibrations against measurement had no crystal with a partly filled 4f shell in the core.", "The values leave out spin–orbit coupling.", "The remaining notes are on the crystal's structure and ground state.", "Dy is calculated as trivalent, with its 4f electrons held in the core, so their moment and levels are left out. Its PAW file is pslibrary's, regenerated with an added f projector that was set by agreement with VASP.", "The ground state leaves out spin–orbit coupling, which may narrow or close its gap.", "Without spin–orbit coupling, a narrow gap in r²SCAN+rVV10 of a compound of Sb, Te, Hg or Tl can be too wide as well as too narrow."], "caution": "Some of these results are doubtful; see the notes after them.", "values": {"conductivity_W_per_m_K": null}, "structure": {"origin_choice": 2, "cell": {"a": 12.503}, "sites": [["Dy", "16c", 0, 0, 0], ["Cd", "8b", 0.375, 0.375, 0.375], ["Te", "32e", 0.2447, 0.2447, 0.2447]], "relaxed_in": "r²SCAN+rVV10", "starting_structure": "a calculated one from the Materials Project"}, "ground_state": {"method": "r²SCAN+rVV10", "program": "our DFT code", "energy_above_hull_meV_per_atom": 22, "magnetic_order_without_4f_moments": "none"}, "notes_on_the_results": {"notes": ["The conductivity isn't settled, since in displacements as large as thermal motion's at 600 K the cubic forces are 31.4% of the harmonic ones, and we trust force constants of the lattice at rest only up to 30%. Its phonons' widths are on average 4.9% of their frequencies. The fitted force constants give no imaginary phonon.", "The solution itself came to 1.02 W/(m K), as a mean over directions. That and the figures below may be far off, and count as no values. In our tests, crystals that were too anharmonic mostly came out at 0.4 to 0.9 times their measured conductivities, but CuI at 4 times. The force constants were fitted to the forces in 44 randomly displaced supercells, without the long-range forces of Born charges, for which the crystal's gap in r²SCAN+rVV10 is too narrow.", "The heat capacity is 1.18 MJ/(m³ K). In displacements as large as classical thermal motion's, the cubic forces are 31% of the harmonic ones. The strongest bonds set that figure, which says little of a loosely held atom. Over all the modes, most of which carry little heat, the phonons' widths are on average 4.9% of their frequencies. Four-phonon collisions make 23% of the scattering of those that carry the heat.", "Half of the heat is carried by phonons below 20 cm⁻¹, and nine tenths below 54, in a spectrum that reaches 172. Half is carried by free paths of over 43 nm, in modes that hold 0.57% of the heat capacity. Half is carried by phonons that are faster than 1.4 km/s, and half by those that live longer than 31 ps. These medians follow whichever modes still carry the heat, so more scattering can raise them.", "By frequency, in steps of 10 cm⁻¹ from zero, the shares of the heat are 16, 38, 20, 8, 6, 4, 2, 0 and 1%, with 5% above 90. By branch, counted from the lowest at each wavevector, the first 6 carry 24, 30, 26, 1, 1 and 3%, and the other 36 together 14%.", "These are the 8 modes with the largest shares of the heat on this mesh of 729 wavevectors, each with its number of equivalent wavevectors, its frequency, speed and lifetime, and their joint share: branch 3 at q = (1/9, 1/9, 1/9), ×8, 17 cm⁻¹, 3.3 km/s, 54 ps, 11.4%; branch 3 at q = (2/9, 0, 0), ×6, 18 cm⁻¹, 2.9 km/s, 47 ps, 5.5%; branch 3 at q = (2/9, 2/9, 0), ×12, 27 cm⁻¹, 2.9 km/s, 23 ps, 4.5%; branch 1 at q = (1/9, 1/9, 1/9), ×8, 7 cm⁻¹, 1.3 km/s, 110 ps, 3.8%; branch 2 at q = (1/9, 1/9, 1/9), ×8, 7 cm⁻¹, 1.3 km/s, 110 ps, 3.8%; branch 2 at q = (2/9, 0, 0), ×6, 10 cm⁻¹, 1.6 km/s, 110 ps, 3.8%; branch 1 at q = (2/9, 0, 0), ×6, 10 cm⁻¹, 1.6 km/s, 110 ps, 3.8%; branch 2 at q = (1/3, 1/3, 1/9), ×24, 20 cm⁻¹, 1.5 km/s, 38 ps, 3.3%. The modes nearest Γ also stand for the longer waves that the mesh misses, so their shares, and those of the lowest frequencies, depend on the mesh. The four-phonon rates are sampled at random, so the lifetime and share of a mode that is scattered mostly that way can be far off.", "It would be 26% higher without four-phonon scattering, the same with one isotope of each element, and the same by relaxation times. Tunnelling between modes gives 15% of it, or 0.15 W/(m K), which is left out of the shares of the heat above. Our own correction for the longest sound waves, which phono3py's mesh samples poorly, gives 13% of the conductivity. In grains of 100 nm, whose walls scatter every phonon, it is 0.70 W/(m K), or 69% as much. That includes 0.15 W/(m K) of tunnelling, which was calculated again with the walls' scattering added to the modes' widths. Of the heat in those grains, tunnelling aside, half is carried below 25 cm⁻¹ and nine tenths below 68, and the lowest three branches carry 70%. Tunnelling isn't calculated again for the mean values without four-phonon scattering and with one isotope of each element, but is held at 0.15 W/(m K).", "By the fitted force constants, the lowest optical mode at Γ is 34 cm⁻¹, with 50% of its kinetic energy on Te and 50% on Dy; and the lowest mode of the waves that double the cell, at L, is 23 cm⁻¹, moving the atoms mostly across the wavevector, with 55% of its kinetic energy on Te and 39% on Dy. Under 40 cm⁻¹ the fit can be off by tens of cm⁻¹, and can hide a weak instability. A mode can be low because its atoms are heavy, so these shares needn't show which atom is held most loosely.", "At 600 K its phonons are strongly damped. Heat then also shifts their frequencies, which is left out, and can change the value by a third or more. The 4f levels of Dy, which scatter phonons and hold heat in a real crystal, are left out.", "A separate calculation of its harmonic spectrum, by frozen waves, found no imaginary mode at its own wavevectors.", "The remaining notes are on the crystal's structure and ground state.", "A further run in VASP shows that spin–orbit coupling may open, close or invert a gap in the ground state."]}, "run_times": {"this_property": ["Drawing of randomly displaced supercells: 1 s on 4 vCPUs (AMD EPYC).", "Our DFT code, r²SCAN+rVV10 single point, 48 runs: from 23 s (56 atoms, 9 k-points) to 95 s (70 atoms, 16 k-points) on 16 vCPUs, summing to 41 min.", "phono3py and FourPhonon, phonon Boltzmann transport with three-phonon scattering and randomly sampled four-phonon processes, after a fit of force constants to given forces (14 atoms, 729 three-phonon q-points): 83 s on 16 vCPUs (Intel Xeon).", "Together these used 11 vCPU-hours."]}}